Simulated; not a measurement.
{"formula": "VWO4", "space_group": "I4_1md", "property": "band gap", "method": {"name": "HSE06, without phonons or spin–orbit coupling", "program": "dft", "known_error": "In our tests on 44 magnetic insulators of 3d metals, HSE06 missed the measured gap, mostly an edge of absorption, by 0.7 eV on average, and was usually too wide."}, "notes": ["Those differ slightly, which adds to the error of any difference between the runs, and can by itself fail a check.", "Spin–orbit coupling, which is left out, may change this gap.", "An atomic sphere holds only a third to three quarters of a 4d or 5d ion's spin.", "Coordinates of k are in the reciprocal axes of the conventional cell.", "The remaining notes are on the crystal's structure and ground state.", "The gap in r²SCAN+U may be too narrow, but a U on Mo or W can also open a gap in a crystal that is really a metal.", "The magnetic orders were compared without spin–orbit coupling, which is strong on W, and can change which is lowest.", "r²SCAN+U can choose the wrong magnetic order, or give one to a crystal that really has none."], "caution": "Some of these results are doubtful; see the notes after them.", "values": {"band_gap_eV": 0.92, "gap_type": "direct", "valence_top_at": "zone-boundary point k = (0.5, 0, 0.5)", "conduction_bottom_at": "zone-boundary point k = (0.5, 0, 0.5)", "least_direct_gap_eV": 0.92, "band_gap_with_spin_orbit_eV": null, "sizes_of_the_largest_moments_within_atomic_spheres_μB": {"V": 1.57, "W": 0.47}}, "structure": {"cell": {"a": 6.457, "c": 6.288}, "sites": [["V", "4a", 0, 0, 0], ["W", "4a", 0, 0, 0.4857], ["O", "8b", 0, 0.2037, 0.7487], ["O", "8b", 0, 0.194, 0.2487]], "relaxed_in": "r²SCAN+U (U = 1 eV on V and 3 eV on W)", "starting_structure": "a calculated one from the Alexandria database"}, "ground_state": {"method": "r²SCAN+U", "program": "dft", "energy_above_hull_meV_per_atom": 22, "band_gap_eV": 0.56, "band_gap_with_spin_orbit_eV": 0.59, "magnetic_order": "ferromagnetic"}, "notes_on_the_results": {"notes": ["Both edges belong to the majority spin.", "HSE06 can hold up moments and open a false gap in a compound of a 4d or 5d metal that is really a metal, as many ruthenates and molybdates are.", "HSE06 with spin–orbit coupling isn't set up here for magnets. The change that the coupling makes in r²SCAN+U would leave a gap of 0.94 eV, but what it does to this partly filled shell there needn't hold in HSE06.", "The remaining notes are on the crystal's structure and ground state.", "The crystal lies 22 meV per atom above another structure of this formula, one built by analogy with a form of CrWO₄, in space group Cmmm.", "The gap depends on the magnetic order: on the k-points of the final runs in r²SCAN+U, an order with opposed spins at +3.9 meV per V or W atom has a gap about 0.5 eV wider than the given order's."]}, "run_times": {"this_property": ["HSE06 single point with band energies (12 atoms, 4×4×4 k-mesh, bands at 1 k-point, spin-polarised): 33 s on 16 vCPUs (AMD EPYC).", "PBEsol+U single point, 2 runs (12 atoms, 3×3×3 k-mesh, spin-polarised): 6 s each on 4 vCPUs (AMD EPYC).", "PBEsol+U search for the lowest filling of the orbitals (12 atoms, 3×3×3 k-mesh, spin-polarised, light settings): 42 s on 4 vCPUs (AMD EPYC).", "HSE06 single point with band energies (12 atoms, 4×4×4 k-mesh, bands at 1 k-point, spin-polarised): 59 s on 16 vCPUs (AMD EPYC).", "Together these used 28 vCPU-minutes."]}}